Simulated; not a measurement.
{"formula": "Ba2NiAsN", "space_group": "P4/mmm", "property": "Bader charges", "method": {"name": "r²SCAN, with Bader's analysis of the density", "program": "our DFT code", "known_error": "In our tests on over 100 crystals, our DFT code's and VASP's mean charges of an element differed by 0.01 e in the median, and by about 0.3 e at most, in perchlorates, where our DFT code's match a calculation with all the electrons."}, "notes": ["A Bader charge is not an oxidation state: in a salt it's usually smaller, and in an alloy it also counts how the atoms share the space.", "Our own script averages the atoms' charges, and gives any maximum of the density on a bond between two like atoms of a non-metal or metalloid to those atoms.", "Electrons between the atoms, as in an electride, count as an atom's unless the density has a maximum there."], "caution": "The crystal's structure or ground state is in some doubt; see the notes after the results.", "structure": {"cell": {"a": 5.861, "c": 3.505}, "sites": [["Ba", "2e", 0, 0.5, 0.5], ["Ni", "1a", 0, 0, 0], ["As", "1c", 0.5, 0.5, 0], ["N", "1b", 0, 0, 0.5]], "relaxed_in": "r²SCAN", "starting_structure": "a calculated one from the Alexandria database"}, "values": {"mean_charges_e": {"Ba": 1.31, "Ni": 0.19, "As": -1.42, "N": -1.39}, "mean_basin_volumes_Å3": {"Ba": 25.7, "Ni": 18.4, "As": 35.8, "N": 14.7}}, "ground_state": {"method": "r²SCAN", "program": "our DFT code", "energy_above_hull_meV_per_atom": 73, "magnetic_order": "ferromagnetic", "kind_of_order_is_decided_in_this_method": false}, "notes_on_the_results": {"notes": ["The remaining notes are on the crystal's structure and ground state.", "DFT often gives a metal weak moments that the real one lacks, so this one's may not be real."]}, "run_times": {"this_property": ["Our DFT code, r²SCAN single point with Bader charges (5 atoms, 700 k-points, spin-polarised): 62 s on 4 vCPUs (AMD EPYC)."]}}